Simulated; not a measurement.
{"formula": "AlPO4", "space_group": "I-4", "property": "piezoelectric response", "method": {"name": "r²SCAN, from the Berry phases and stresses of strained cells, the Born charges and the vibrations at Γ, at 0 K", "program": "dft", "known_error": "In our tests of r²SCAN on three crystals like wurtzite, d₃₃ was 2 to 20% from the measured one, and a soft crystal's coefficients, or those whose electrons' and atoms' parts largely cancel, can be much further off."}, "notes": ["The coefficients are the independent ones of one domain, in Voigt's notation, with x along a and y in the plane of a and b. e is for a held strain, and d for a free crystal. Both change sign in the inverted crystal.", "The remaining notes are on the crystal's structure and ground state.", "A real form can lie above another if it is made at high pressure or temperature. DFT can also misrank two forms, as r²SCAN puts rutile above anatase, and hcp Co above bcc.", "The gap in r²SCAN is typically 20 to 30% too narrow, by our tests."], "caution": "The crystal's structure or ground state is in some doubt; see the notes after the results.", "values": {"largest_longitudinal_e_C_per_m2": 0.22, "largest_longitudinal_d_pC_per_N": 4.2, "largest_shear_d_pC_per_N": 9.5, "size_of_hydrostatic_d_pC_per_N": 0.0, "largest_longitudinal_g_mV_m_per_N": 124, "largest_thickness_coupling_k2_percent": 2.5, "largest_shear_thickness_coupling_k2_percent": 4.1, "largest_clamped_film_e31f_C_per_m2": 0.33, "largest_harvesting_figure_GPa": 3.3, "e_C_per_m2": {"e14": 0.06, "e15": -0.1, "e31": -0.26, "e36": 0.2}, "d_pC_per_N": {"d14": 3.5, "d15": -5.5, "d31": -2.4, "d36": 8.1}, "elastic_constants_GPa": {"C11": 68.6, "C12": -28.7, "C13": 14.5, "C33": 66.2, "C44": 17.7, "C66": 23.3, "C16": -3.1}}, "structure": {"cell": {"a": 5.003, "c": 7.388}, "sites": [["Al", "2a", 0, 0, 0], ["P", "2c", 0, 0.5, 0.25], ["O", "8g", 0.0995, 0.2696, 0.1323]], "relaxed_in": "r²SCAN", "starting_structure": "a calculated one from the Materials Project"}, "ground_state": {"method": "r²SCAN", "program": "dft", "energy_above_hull_meV_per_atom": 7, "magnetic_order": "none"}, "notes_on_the_results": {"notes": ["The longitudinal e is largest in size along (x, y, z) = (0.25, 0.78, 0.58), at +0.22 C/m². Of that, −0.11 comes from the electrons with the atoms held, and +0.33 from the atoms' shifts, to which the vibration at 454 cm⁻¹ (49% O, 40% Al and 11% P, by kinetic energy) gives +0.26.", "A plate's most nearly longitudinal thickness vibration has a coupling k² of up to 2.5%, with the plate's normal along (x, y, z) = (0.36, 0.73, 0.58). Along it, the static permittivity with the cell held is 3.7, and the stiffness against stretching is 54 GPa. A shear thickness vibration's k² is up to 4.1%, with the normal along (x, y, z) = (0.56, 0.31, 0.77). Its motion is along (x, y, z) = (−0.65, 0.73, 0.22), with an e of 0.20 C/m² in size and a stiffness at zero field of 29.8 GPa. The static permittivity along that normal is 3.7.", "In a film that its substrate holds in the plane, the transverse coefficient e₃₁,f, which is the charge on its faces for a stretch in the plane, is up to 0.33 C/m² in size, with the film's normal along c. With that normal, e₃₁,f is −0.33 C/m² for a stretch along (x, y, z) = (0.95, −0.32, 0.00), against +0.33 for one across that. Of the −0.33, +0.13 comes from the electrons with the atoms held, and −0.46 from the atoms' shifts, to which the vibration at 399 cm⁻¹ (67% O and 33% Al, by kinetic energy) gives −0.31. The harvesting figure e₃₁,f²/ε is up to 3.3 GPa, with the normal along c, where the film's relative permittivity is 3.8.", "In size, the largest longitudinal d is 4.2 pC/N, along (x, y, z) = (0.30, 0.76, 0.58). The largest voltage coefficient g of a plate with electrodes on its faces, which is d over the free crystal's permittivity, both along its normal, is 124 mV m/N, along (x, y, z) = (0.31, 0.77, 0.56). The largest shear coefficient of any cut is 9.5 pC/N in size, with the field along c, and the shear in the plane normal to the field. The crystal isn't polar, so an equal pressure on all sides gives no polarisation.", "The remaining notes are on the crystal's structure and ground state.", "The crystal lies 7 meV per atom above another structure of this formula, a measured one (COD 9010367) in space group P3_121."]}, "run_times": {"this_property": ["r²SCAN DFPT Γ-point phonons, permittivity and Born charges with their ground state (6 atoms, 5×5×5 k-mesh, further k-points of its own for the field's response): 17 s on 16 vCPUs (Intel Xeon).", "r²SCAN single point with Berry-phase polarisation, 5 runs (6 atoms, 5×5×5 k-mesh): 5 to 8 s each on 4 vCPUs (Intel Xeon), summing to 34 s.", "Together these used 6.8 vCPU-minutes."]}}